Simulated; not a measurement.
{"formula": "RbSbS2", "space_group": "P-1", "property": "vacancy", "of": {"defect": "Sb vacancy", "site": ["Sb", "2i", 0.3051, 0.4161, 0.8463], "charge": 0}, "method": {"name": "r²SCAN+rVV10 supercell, relaxed in a fixed cell", "program": "dft", "known_error": "In 25 pure metals the vacancy's energy was 0.3 eV from the measured one on average and up to 1.1 eV off, and five vacancies other than O's in compounds with a gap were 0.2 to 1.1 eV too low; no alloy or metallic compound was checked, and of magnetic compounds only two oxides, whose O vacancies were 0.3 and 0.9 eV too high."}, "notes": ["It is in a supercell of 64 atoms that repeats every 12.7 Å.", "In the compound the chemical potential of Sb is at most its element's, and wherever it is lower, the vacancy costs less by as much.", "Only the neutral defect was calculated, though in a crystal with a gap a charged one may cost less.", "An element's sites are numbered in the order in which the structure lists them.", "The values leave out spin–orbit coupling.", "The remaining notes are on the crystal's structure and ground state.", "A measured crystal that otherwise matches it is reported with a distortion to a lower symmetry, which the calculated one lacks.", "The gap in r²SCAN+rVV10 is typically 20 to 30% too narrow, by our tests."], "caution": "The crystal's structure or ground state is in some doubt; see the notes after the results.", "values": {"formation_energy_with_its_atom_put_in_its_element_eV": 2.44, "the_same_with_no_atom_moved_eV": 4.7, "element_as": "rhombohedral Sb (space group R-3m)", "change_of_net_moment_muB": 1.0}, "structure": {"cell": {"a": 6.45, "b": 6.467, "c": 12.095, "alpha": 101.11, "beta": 99.47, "gamma": 103.97}, "sites": [["Rb", "2i", 0.1702, 0.4361, 0.3466], ["Rb", "2i", 0.2118, 0.8907, 0.0778], ["Sb", "2i", 0.2843, 0.9877, 0.5868], ["Sb", "2i", 0.3051, 0.4161, 0.8463], ["S", "2i", 0.2611, 0.0235, 0.8179], ["S", "2i", 0.2915, 0.3754, 0.6239], ["S", "2i", 0.3056, 0.4226, 0.0922], ["S", "2i", 0.3285, 0.983, 0.3665]], "relaxed_in": "r²SCAN+rVV10", "starting_structure": "a calculated one from the Materials Project"}, "ground_state": {"method": "r²SCAN+rVV10", "program": "dft", "energy_above_hull_meV_per_atom": 0, "magnetic_order": "none"}, "notes_on_the_results": {"notes": ["Of the sites that DFT relaxed, the cheapest is Sb2.", "Relaxing moves the nearest atoms: 3 S by between 0.98 Å inwards and 0.70 Å outwards. The distances that shorten by 0.4 Å or more, to under 3.6 Å, are 1 S–S from 3.74 to 1.99 Å, 1 S–Sb from 2.79 to 2.37 Å and 1 S–Sb from 4.08 to 3.25 Å. One further Sb atom moves by 0.6 Å.", "The crystal's gap in r²SCAN+rVV10 is 2.14 eV, and the vacancy leaves 1.0 empty states in it, about 0.5 eV above the valence band.", "A learned potential (PET-OMat) gave DFT its first guesses. It also pushed the atoms around this vacancy to look for other minima, and the lowest that it reached in that way led DFT to a higher form. 16 further starting structures for DFT had a new bond between two of the vacancy's anions, or one anion moved into the empty site. Those gave no clearly lower form. Also relaxed: Sb2 from a starting structure with an anion in the empty site, 0.13 eV higher (its largest move is S's 2.32 Å and its shortest new contact is S–S at 2.08 Å); Sb1 from its first guess, 0.14 eV higher (its largest move is S's 1.84 Å and its shortest new contact is S–S at 2.01 Å); Sb1 from a pushed guess, 0.17 eV higher (its largest move is S's 1.27 Å and its shortest new contact is S–S at 1.99 Å); Sb1 from a starting structure with an anion in the empty site, 0.20 eV higher; Sb1 from a starting structure with an anion in the empty site, 0.20 eV higher; Sb2 from a starting structure with an anion in the empty site, 0.22 eV higher; Sb2 from a pushed guess, 0.23 eV higher; Sb1 from a starting structure with bonded anions, 0.35 eV higher; Sb1 from a starting structure with an anion in the empty site, 0.40 eV higher; Sb2 from a starting structure with bonded anions, 0.41 eV higher; Sb2 from a starting structure with bonded anions, 0.43 eV higher; Sb2 from a starting structure with an anion in the empty site, 0.43 eV higher; and 4 more.", "The remaining notes are on the crystal's structure and ground state.", "Only estimates put some other structures of this formula higher, so one may still be lower. They rest partly on a stored DFT result in the DFT code's r²SCAN, shifted by a fit to the scale of the DFT code's r²SCAN+rVV10, and partly on a structure that a learned potential relaxed, and DFT didn't."]}, "run_times": {"this_property": ["The learned potential PET-OMat, relaxations of a supercell with a vacancy (63 atoms, 2 defect positions): 1.9 min on 16 vCPUs (AMD EPYC).", "r²SCAN+rVV10 relaxation in a fixed cell, 45 runs (4 k-points): from 37 s (63 atoms, 9 steps) to 3.4 min (63 atoms, spin-polarised, 21 steps) on 16 vCPUs (AMD EPYC), summing to 55 min.", "r²SCAN+rVV10 single point, 50 runs: from 8 s (16 atoms, 48 k-points) to 77 s (63 atoms, 12 k-points, spin-polarised) on 16 vCPUs (AMD EPYC), summing to 30 min.", "r²SCAN+rVV10 single point (16 atoms, 16 k-points): 11 s on 4 vCPUs (AMD EPYC).", "Together these used 23 vCPU-hours.", "Its runs, timed or not, include those on the perfect crystal, but not any shared ones behind its element's energy."]}}